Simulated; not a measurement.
{"formula": "La2YRh", "space_group": "Cmcm", "property": "plasma frequency and Fermi velocity", "method": {"name": "r²SCAN", "program": "The DFT code and BoltzTraP2 26.3.1", "known_error": "In our tests on 28 metals, its plasma frequencies missed the measured ones by 13% in the median and were mostly too high, most of all in the magnets Fe and FeSn, at 1.7 and 2.6 times the measured."}, "notes": ["BoltzTraP2 interpolated the bands from 396 irreducible k-points. The sums over the Fermi surface are at 300 K, without spin–orbit coupling. The plasma frequency is Drude's, unscreened. All electrons are taken to have one mean free path λ, which isn't calculated. Correlations that make electrons heavier are left out.", "These are the figures of the magnetic order that is given, and can change much with that order."], "caution": "The crystal's structure or ground state is in some doubt; see the notes after the results.", "values": {"plasma_frequency_eV": 2.7, "rms_fermi_velocity_1e5_m_per_s": 2.98, "resistivity_times_mean_free_path_1e-16_ohm_m2": 21.6, "lowest_plasma_frequency_eV": 2.08, "highest_plasma_frequency_eV": 3.42, "resistivity_times_mean_free_path_along_best_axis_1e-16_ohm_m2": 14.3, "resistivity_times_mean_free_path_along_worst_axis_1e-16_ohm_m2": 34.8, "spin_polarisation_of_current_percent": 10}, "structure": {"cell": {"a": 3.904, "b": 11.978, "c": 10.276}, "sites": [["La", "8f", 0, 0.1386, 0.07], ["Y", "4c", 0, 0.4089, 0.25], ["Rh", "4c", 0, 0.7249, 0.25]], "relaxed_in": "r²SCAN", "starting_structure": "a calculated one from the Alexandria database"}, "ground_state": {"method": "r²SCAN", "program": "dft", "energy_above_hull_meV_per_atom": 61, "magnetic_order": "ferromagnetic", "kind_of_order_is_decided_in_this_method": false}, "notes_on_the_results": {"notes": ["The plasma frequency is 3.42 eV along a, 2.41 along c and 2.08 along b, with a root mean square of 2.70.", "The resistivity times λ is 14.3 × 10⁻¹⁶ Ω m² along a, 24.8 along c and 34.8 along b, with a harmonic mean of 21.6.", "The mean plasma frequency is 2.00 eV for the majority spin and 1.81 eV for the minority spin, which add in squares. In these sums the two spins have 0.43 and 0.52 states per eV and atom, with root-mean-square velocities of 3.28 and 2.70 × 10⁵ m/s. With one relaxation time, the current's spin polarisation is 10%, in favour of the majority spin.", "The remaining notes are on the crystal's structure and ground state.", "Another structure of this formula, one from Alexandria in space group Pnma, lies 39 meV per atom below the crystal.", "The magnetic order is undecided, since a rougher run with opposed spins, which are slight within the atomic spheres, ended near or below parallel spins and wasn't followed up. DFT often gives a metal weak moments that the real one lacks, so this one's may not be real."]}, "run_times": {"this_property": ["r²SCAN single point with band energies, 5 runs (8 atoms, 432 k-points, spin-polarised): from 32 s (bands at 168 k-points) to 1.8 min (bands at 396 k-points) on 16 vCPUs, summing to 5.9 min.", "BoltzTraP2, band interpolation and Boltzmann transport, 3 runs (8 atoms, 16 bands): from 6 s (66 irreducible k-points) to 7 s (396 irreducible k-points) on 4 vCPUs (AMD EPYC), summing to 19 s.", "Together these used 96 vCPU-minutes."]}}